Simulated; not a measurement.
{"material": "amorphous Al₀.₉Ta₀.₁O₁.₆ on monolayer MoS₂", "family": "amorphous insulators on monolayer channels", "design": {"channel": "MoS2", "host": "Al", "guest": "Ta", "share": 0.1, "nitrogen": 0}, "what": "one periodic stack of amorphous Al₀.₉Ta₀.₁O₁.₆ and monolayer MoS₂, with two interfaces", "formula": "Al45Mo12Ta5H8O84S24", "method": "A stack is periodic, with one perfect trigonal prismatic sheet of 12 formula units between the two faces of a film of the insulator. The film was melted and quenched alone by the learned potential PET-MAD, with every mass set to 25 u, and four hydrogens on each face, which extra anions balance (two H₂O in an oxide). Restraints kept it within 21 Å, the anions apart, and each hydrogen on an anion near its face. That potential, with D3's dispersion, laid the sheet on the film and set the stack's height. Then r²SCAN+rVV10 relaxed its atoms for up to about eight steps at Γ, and r²SCAN at one other k-point lined up the sheet and the film's middle by the potentials at their atoms. The insulator's edges are medians over 6 cells of the glass alone, which PET-MAD quenched and r²SCAN relaxed. They are from PBE0 with 1/ε∞ of exact exchange, in one snapshot of PET-MAD's zero-point and 300 K vibrations. The sheet is cut from the 2H crystal, as r²SCAN+rVV10 relaxes that. Its edges are the free sheet's in HSE06, each moved as spin–orbit coupling moves r²SCAN's. The code is our DFT code, but for the crystal, the spin–orbit shifts and the glass's ε∞, which are VASP's.", "check_against_measurements": {"summary": "This method failed its check, against 20 barriers for holes by photoemission on MoS₂ and WS₂ of one or more layers. A change of insulator was 1.31 eV off (root mean square), where 0.5 was allowed and predicting no change gives 1.28. The values were 1.0 eV off, and the worst, one each of TiO₂ and ZnO, 2.5 eV. Three changes of channel on silica were 0.95 eV off, against 0.57. Six conduction edges by internal photoemission were from 0.4 eV too low to 1.4 eV too high. These figures are from before hydrogen was tethered to the anions in the melt. The channel's gap, which the barrier for electrons subtracts, is unchecked, as are the density, the permittivity and the bonds.", "properties": {}}, "caveats": ["The barriers rest on the dipoles of the film's faces, which the potential and the assumed amount of hydrogen set, and the standard errors leave that out. The potential feels no long-range field, and nothing keeps a film unpolarised. So a stack's barriers are for the film's middle, between faces whose own can differ by 2 eV. An insulator that is grown on a sheet may meet it quite differently, and its screening of the sheet's gap isn't included.", "A stack has a gap if r²SCAN gives it over 0.3 eV at its one k-point. The others are averaged in, and the mean is unsound if they are the majority.", "By our own rule, a cell is partly crystallised if its cations' strongest Bragg peak is over half a perfect crystal's. Glassy ones have 0.15 to 0.4 of it, and some lie between.", "The hybrid's gaps of these glasses can miss those of real films by about 2 eV either way. Silica's is 9.9 eV against a measured 8.9 (Afanas'ev and Stesmans, 2000).", "The quick quench leaves defects in some films, such as molecules of water, or silicon with under four anions."], "against_photoemission": "This very pair wasn't compared. In the check's Al₂O₃ on monolayer MoS₂, the insulator's conduction edge over the channel's valence edge is 0.31 eV above one group's measured value, and the barrier for holes is 0.61 eV below one group's measured value. In the check's Al₂O₃ on multilayer MoS₂, the barrier for holes is within 0.1 eV of the median of 2 series of measurements (whose values span 0.0 eV). This design may miss by another amount.", "this_stack": {"electron_barrier_ev": 2.789, "hole_barrier_ev": 2.279, "r2scan_gap_at_one_k_point_ev": 2.079}, "mean_of_all_stacks": {"electron_barrier_ev": 2.095, "hole_barrier_ev": 2.972, "percent_with_a_gap": 100.0}, "partly_crystallised": false, "strongest_bragg_peak_of_the_cations": 0.217, "closest_pair_across_without_hydrogen": {"atoms": "S–O", "angstrom": 2.95}, "hydrogens_on_no_anion": 0, "oxygens_with_two_or_more_hydrogens": 1, "quench_ps": 14.4, "structure_from_learned_potential": {"lattice_angstrom": [[11.0, 0.0, 0.0], [-5.5, 9.526, 0.0], [0.0, 0.0, 24.195]], "sites_fractional": [["Mo", 0.1693, 0.6752, 0.0525], ["S", 0.835, 0.3394, 0.9877], ["S", 0.8354, 0.342, 0.1162], ["Mo", 0.3355, 0.0096, 0.0513], ["S", 0.0036, 0.6755, 0.9876], ["S", 0.0004, 0.6748, 0.1152], ["Mo", 0.1681, 0.1737, 0.0509], ["S", 0.8378, 0.8433, 0.9869], ["S", 0.837, 0.8419, 0.1153], ["Mo", 0.336, 0.5078, 0.0518], ["S", 0.0021, 0.1753, 0.9871], ["S", 0.0032, 0.1748, 0.1158], ["Mo", 0.5042, 0.8437, 0.0519], ["S", 0.1698, 0.5082, 0.9884], ["S", 0.1697, 0.5083, 0.1165], ["Mo", 0.5016, 0.3407, 0.0508], ["S", 0.1696, 0.0084, 0.9867], ["S", 0.1686, 0.0085, 0.1155], ["Mo", 0.671, 0.6762, 0.0508], ["S", 0.3348, 0.3416, 0.9868], ["S", 0.3344, 0.3397, 0.1151], ["Mo", 0.8371, 0.0088, 0.0514], ["S", 0.5025, 0.6762, 0.9874], ["S", 0.5047, 0.6762, 0.1148], ["Mo", 0.669, 0.1748, 0.0519], ["S", 0.3359, 0.842, 0.988], ["S", 0.3376, 0.8455, 0.1162], ["Mo", 0.8357, 0.5072, 0.0512], ["S", 0.5028, 0.1744, 0.9869], ["S", 0.5016, 0.1756, 0.1153], ["Mo", 0.0033, 0.8426, 0.0511], ["S", 0.6698, 0.5081, 0.9866], ["S", 0.6688, 0.5085, 0.1145], ["Mo", 0.0019, 0.3407, 0.052], ["S", 0.6701, 0.0092, 0.9875], ["S", 0.6713, 0.0093, 0.116], ["O", 0.8765, 0.5845, 0.5956], ["Al", 0.0797, 0.8378, 0.6743], ["Al", 0.6573, 0.5141, 0.2447], ["O", 0.4012, 0.872, 0.5737], ["Al", 0.626, 0.0792, 0.3093], ["Al", 0.087, 0.2796, 0.4989], ["Al", 0.3553, 0.3216, 0.4531], ["Al", 0.485, 0.1426, 0.7447], ["Al", 0.346, 0.4273, 0.3342], ["Al", 0.7658, 0.4021, 0.6164], ["O", 0.9899, 0.8124, 0.2673], ["O", 0.2334, 0.8518, 0.6511], ["O", 0.5613, 0.3123, 0.237], ["O", 0.2041, 0.6374, 0.4005], ["O", 0.4973, 0.7304, 0.7769], ["O", 0.5292, 0.0304, 0.239], ["O", 0.9652, 0.6698, 0.7051], ["O", 0.6861, 0.3156, 0.3959], ["Al", 0.0317, 0.8907, 0.5004], ["O", 0.3713, 0.5964, 0.5905], ["O", 0.3837, 0.232, 0.7421], ["O", 0.0886, 0.2549, 0.571], ["O", 0.1951, 0.657, 0.7356], ["O", 0.8221, 0.5341, 0.2307], ["Al", 0.8117, 0.8967, 0.5326], ["O", 0.164, 0.2033, 0.4505], ["O", 0.9856, 0.8696, 0.6254], ["O", 0.0684, 0.7795, 0.3828], ["O", 0.7589, 0.6381, 0.4162], ["O", 0.8938, 0.3656, 0.5826], ["O", 0.6841, 0.9543, 0.2993], ["O", 0.3523, 0.2979, 0.2949], ["O", 0.9927, 0.4734, 0.8856], ["Ta", 0.4718, 0.5068, 0.5795], ["Al", 0.2379, 0.8121, 0.3876], ["Al", 0.5219, 0.6676, 0.25], ["Al", 0.8461, 0.8483, 0.2693], ["O", 0.2206, 0.4432, 0.4779], ["O", 0.7354, 0.0145, 0.8178], ["O", 0.7698, 0.104, 0.593], ["O", 0.9933, 0.5541, 0.3124], ["O", 0.14, 0.9366, 0.7379], ["Al", 0.0558, 0.0808, 0.3997], ["O", 0.6201, 0.5093, 0.7272], ["Al", 0.1224, 0.9919, 0.2797], ["Al", 0.9878, 0.6524, 0.2537], ["O", 0.4902, 0.1234, 0.3329], ["O", 0.1143, 0.1987, 0.7502], ["O", 0.6492, 0.5902, 0.6092], ["Ta", 0.689, 0.8549, 0.7736], ["Al", 0.0989, 0.5003, 0.3541], ["O", 0.6818, 0.512, 0.3213], ["O", 0.4897, 0.5017, 0.2191], ["Al", 0.9627, 0.262, 0.6166], ["O", 0.1782, 0.8792, 0.5092], ["Al", 0.7978, 0.6145, 0.7456], ["O", 0.581, 0.6409, 0.5064], ["O", 0.1256, 0.6007, 0.6225], ["Al", 0.443, 0.4117, 0.7147], ["O", 0.1892, 0.4231, 0.3299], ["Al", 0.8449, 0.2035, 0.4094], ["O", 0.8212, 0.8308, 0.3413], ["O", 0.7002, 0.7159, 0.2374], ["Ta", 0.3726, 0.9571, 0.5131], ["Al", 0.7144, 0.5961, 0.486], ["O", 0.1111, 0.7307, 0.8258], ["O", 0.2194, 0.1143, 0.6471], ["O", 0.6883, 0.4377, 0.5035], ["Al", 0.226, 0.602, 0.4705], ["O", 0.8949, 0.2131, 0.4815], ["O", 0.5873, 0.1239, 0.4999], ["Ta", 0.7909, 0.4098, 0.3354], ["O", 0.9993, 0.0105, 0.5378], ["O", 0.8534, 0.7521, 0.5223], ["Al", 0.3956, 0.9256, 0.6807], ["O", 0.8336, 0.5106, 0.7931], ["Al", 0.1984, 0.1172, 0.7235], ["O", 0.9925, 0.4111, 0.7719], ["Al", 0.8276, 0.7189, 0.6008], ["O", 0.752, 0.2589, 0.2917], ["Al", 0.7752, 0.9834, 0.6412], ["O", 0.6961, 0.936, 0.4983], ["Al", 0.7315, 0.9298, 0.3657], ["O", 0.0924, 0.6004, 0.5075], ["O", 0.3148, 0.8301, 0.3205], ["O", 0.3739, 0.9565, 0.4277], ["O", 0.4244, 0.7466, 0.2312], ["O", 0.4187, 0.7761, 0.673], ["O", 0.314, 0.4753, 0.7292], ["O", 0.1534, 0.7214, 0.2223], ["O", 0.6973, 0.7809, 0.8616], ["O", 0.4427, 0.2192, 0.4503], ["O", 0.4133, 0.3691, 0.6409], ["O", 0.3911, 0.758, 0.4825], ["O", 0.65, 0.2086, 0.7716], ["O", 0.666, 0.0757, 0.3884], ["O", 0.3834, 0.9511, 0.7554], ["Al", 0.5235, 0.1406, 0.4075], ["O", 0.9538, 0.103, 0.651], ["Al", 0.735, 0.1113, 0.5224], ["O", 0.048, 0.3762, 0.6748], ["Al", 0.5518, 0.7694, 0.4715], ["O", 0.8025, 0.7732, 0.7647], ["Al", 0.0024, 0.5508, 0.8227], ["Al", 0.4199, 0.1887, 0.2821], ["Al", 0.1149, 0.3503, 0.7365], ["O", 0.6138, 0.7726, 0.4042], ["O", 0.827, 0.4068, 0.6855], ["O", 0.2846, 0.0224, 0.2522], ["Al", 0.8048, 0.3565, 0.756], ["O", 0.4397, 0.4504, 0.4002], ["Al", 0.3087, 0.7124, 0.6122], ["Al", 0.6071, 0.6043, 0.3716], ["Al", 0.0058, 0.5482, 0.5672], ["Al", 0.9165, 0.7826, 0.3881], ["O", 0.1366, 0.0556, 0.3449], ["O", 0.6974, 0.9355, 0.7055], ["Al", 0.5413, 0.2748, 0.5188], ["Al", 0.2006, 0.82, 0.7689], ["O", 0.3799, 0.1115, 0.5547], ["O", 0.5924, 0.3021, 0.5949], ["O", 0.9342, 0.3725, 0.3816], ["Ta", 0.3324, 0.8477, 0.2469], ["Al", 0.0338, 0.5393, 0.6895], ["O", 0.4131, 0.3621, 0.5246], ["Al", 0.0671, 0.078, 0.6068], ["O", 0.7533, 0.8457, 0.5992], ["O", 0.4768, 0.1091, 0.6712], ["O", 0.9828, 0.024, 0.2488], ["O", 0.9715, 0.919, 0.438], ["Al", 0.4118, 0.1929, 0.6233], ["O", 0.4906, 0.6014, 0.3174], ["O", 0.9013, 0.0874, 0.3846], ["Al", 0.3578, 0.6567, 0.7303], ["H", 0.5893, 0.0185, 0.2129], ["H", 0.4124, 0.4134, 0.2337], ["H", 0.628, 0.2845, 0.2258], ["H", 0.9793, 0.1066, 0.2594], ["H", 0.7073, 0.082, 0.8062], ["H", 0.7004, 0.6959, 0.8673], ["H", 0.0322, 0.5445, 0.9136], ["H", 0.6427, 0.7886, 0.8913]]}, "structure_after_r2scan": {"lattice_angstrom": [[11.0, 0.0, 0.0], [-5.5, 9.526, 0.0], [0.0, 0.0, 24.195]], "sites_fractional": [["Mo", 0.1719, 0.6848, 0.0529], ["S", 0.8373, 0.3491, 0.9875], ["S", 0.8378, 0.3515, 0.1169], ["Mo", 0.3381, 0.0185, 0.0516], ["S", 0.0062, 0.6838, 0.9871], ["S", 0.0027, 0.6839, 0.1156], ["Mo", 0.1709, 0.1841, 0.0511], ["S", 0.8398, 0.8525, 0.9867], ["S", 0.8397, 0.8513, 0.1158], ["Mo", 0.3391, 0.5175, 0.0523], ["S", 0.0043, 0.1855, 0.987], ["S", 0.0053, 0.1844, 0.1163], ["Mo", 0.5058, 0.8518, 0.0523], ["S", 0.1731, 0.5184, 0.989], ["S", 0.1722, 0.5176, 0.1174], ["Mo", 0.5044, 0.3509, 0.0511], ["S", 0.1721, 0.018, 0.9865], ["S", 0.1707, 0.0177, 0.116], ["Mo", 0.6731, 0.6851, 0.0511], ["S", 0.3378, 0.3515, 0.9868], ["S", 0.3369, 0.3486, 0.1158], ["Mo", 0.839, 0.0182, 0.0517], ["S", 0.5051, 0.6852, 0.9873], ["S", 0.5076, 0.6849, 0.1157], ["Mo", 0.6715, 0.1845, 0.0522], ["S", 0.3382, 0.8507, 0.988], ["S", 0.3397, 0.8539, 0.117], ["Mo", 0.8382, 0.5169, 0.0513], ["S", 0.5053, 0.1841, 0.9869], ["S", 0.5041, 0.1849, 0.1159], ["Mo", 0.0055, 0.8512, 0.0511], ["S", 0.6721, 0.5177, 0.9864], ["S", 0.6717, 0.5176, 0.1151], ["Mo", 0.0045, 0.3511, 0.0523], ["S", 0.6716, 0.0179, 0.9874], ["S", 0.6731, 0.0182, 0.1167], ["O", 0.8745, 0.5816, 0.5959], ["Al", 0.0784, 0.8356, 0.6746], ["Al", 0.6594, 0.5161, 0.244], ["O", 0.3978, 0.8696, 0.5732], ["Al", 0.6253, 0.0795, 0.3089], ["Al", 0.0862, 0.2765, 0.4994], ["Al", 0.356, 0.3158, 0.4525], ["Al", 0.4848, 0.1407, 0.7448], ["Al", 0.3442, 0.425, 0.3343], ["Al", 0.7657, 0.3993, 0.6167], ["O", 0.9913, 0.8114, 0.2679], ["O", 0.2323, 0.8492, 0.6521], ["O", 0.563, 0.3135, 0.2372], ["O", 0.202, 0.6353, 0.4001], ["O", 0.4969, 0.7291, 0.7768], ["O", 0.5305, 0.0309, 0.2383], ["O", 0.9655, 0.6671, 0.7053], ["O", 0.6821, 0.3163, 0.3961], ["Al", 0.0294, 0.8888, 0.5005], ["O", 0.3699, 0.594, 0.5905], ["O", 0.3833, 0.2299, 0.7419], ["O", 0.0888, 0.2519, 0.5714], ["O", 0.1955, 0.6544, 0.7353], ["O", 0.8238, 0.5376, 0.228], ["Al", 0.8088, 0.8936, 0.5334], ["O", 0.1641, 0.2019, 0.4505], ["O", 0.9835, 0.8666, 0.6259], ["O", 0.0658, 0.7759, 0.3827], ["O", 0.7568, 0.6363, 0.4161], ["O", 0.8943, 0.3641, 0.5826], ["O", 0.6819, 0.9546, 0.2998], ["O", 0.3522, 0.2974, 0.2944], ["O", 0.9972, 0.4683, 0.8844], ["Ta", 0.4691, 0.5035, 0.5787], ["Al", 0.2362, 0.8099, 0.3871], ["Al", 0.5219, 0.6675, 0.2501], ["Al", 0.8478, 0.8467, 0.2691], ["O", 0.2126, 0.4421, 0.4789], ["O", 0.7388, 0.0094, 0.8195], ["O", 0.7682, 0.1016, 0.5937], ["O", 0.9925, 0.5502, 0.3114], ["O", 0.1385, 0.9344, 0.7382], ["Al", 0.0548, 0.079, 0.3999], ["O", 0.6207, 0.5064, 0.7268], ["Al", 0.1232, 0.9916, 0.2799], ["Al", 0.9884, 0.6509, 0.2534], ["O", 0.489, 0.1221, 0.3323], ["O", 0.1149, 0.1978, 0.7505], ["O", 0.6462, 0.5878, 0.6083], ["Ta", 0.6892, 0.8503, 0.7744], ["Al", 0.0963, 0.4976, 0.354], ["O", 0.6849, 0.5152, 0.3206], ["O", 0.4903, 0.5021, 0.2187], ["Al", 0.9636, 0.2607, 0.6169], ["O", 0.1784, 0.8814, 0.5087], ["Al", 0.7983, 0.611, 0.7454], ["O", 0.5778, 0.6375, 0.5058], ["O", 0.1247, 0.599, 0.6217], ["Al", 0.443, 0.4096, 0.7145], ["O", 0.1862, 0.419, 0.3307], ["Al", 0.8445, 0.2018, 0.4103], ["O", 0.8197, 0.8293, 0.341], ["O", 0.7003, 0.7161, 0.2374], ["Ta", 0.3724, 0.9569, 0.5125], ["Al", 0.7122, 0.5939, 0.486], ["O", 0.1117, 0.7279, 0.8258], ["O", 0.2183, 0.1117, 0.6472], ["O", 0.6861, 0.4353, 0.5031], ["Al", 0.2216, 0.6013, 0.4705], ["O", 0.8938, 0.2093, 0.4823], ["O", 0.5872, 0.1221, 0.5005], ["Ta", 0.7898, 0.4094, 0.3365], ["O", 0.9963, 0.0076, 0.5382], ["O", 0.8511, 0.7496, 0.5225], ["Al", 0.3952, 0.9237, 0.681], ["O", 0.8335, 0.5073, 0.7934], ["Al", 0.1975, 0.1151, 0.7236], ["O", 0.9923, 0.4079, 0.7715], ["Al", 0.8254, 0.7157, 0.6013], ["O", 0.7514, 0.2597, 0.2921], ["Al", 0.7736, 0.9811, 0.6421], ["O", 0.6935, 0.9326, 0.499], ["Al", 0.7302, 0.9281, 0.3656], ["O", 0.0889, 0.604, 0.5067], ["O", 0.3135, 0.8296, 0.3202], ["O", 0.3737, 0.9538, 0.4269], ["O", 0.4251, 0.7471, 0.2312], ["O", 0.4186, 0.7749, 0.6726], ["O", 0.315, 0.4737, 0.7287], ["O", 0.154, 0.7206, 0.2219], ["O", 0.6859, 0.7605, 0.8614], ["O", 0.4415, 0.2133, 0.4505], ["O", 0.4125, 0.3663, 0.6408], ["O", 0.3883, 0.7553, 0.4823], ["O", 0.65, 0.2058, 0.7716], ["O", 0.6653, 0.0776, 0.3891], ["O", 0.3826, 0.9493, 0.7556], ["Al", 0.5231, 0.1377, 0.4067], ["O", 0.9524, 0.1006, 0.6513], ["Al", 0.7339, 0.1086, 0.5231], ["O", 0.0502, 0.3754, 0.6745], ["Al", 0.5491, 0.7669, 0.4715], ["O", 0.8036, 0.7699, 0.7646], ["Al", 0.0028, 0.5483, 0.8226], ["Al", 0.4203, 0.1891, 0.2815], ["Al", 0.1149, 0.3491, 0.7366], ["O", 0.6118, 0.7715, 0.404], ["O", 0.8275, 0.4039, 0.6856], ["O", 0.2852, 0.0228, 0.2517], ["Al", 0.8054, 0.3533, 0.756], ["O", 0.4387, 0.4463, 0.3999], ["Al", 0.3075, 0.711, 0.6118], ["Al", 0.6058, 0.6036, 0.3715], ["Al", 0.0041, 0.5468, 0.5666], ["Al", 0.9146, 0.7801, 0.388], ["O", 0.136, 0.0535, 0.3452], ["O", 0.6973, 0.9329, 0.7067], ["Al", 0.5416, 0.272, 0.5193], ["Al", 0.2003, 0.8181, 0.7689], ["O", 0.3803, 0.1109, 0.5549], ["O", 0.5923, 0.3006, 0.5953], ["O", 0.9318, 0.3714, 0.3828], ["Ta", 0.3323, 0.848, 0.2465], ["Al", 0.0351, 0.5375, 0.689], ["O", 0.4105, 0.3582, 0.5239], ["Al", 0.0659, 0.0759, 0.607], ["O", 0.7515, 0.8434, 0.6001], ["O", 0.4759, 0.1069, 0.6714], ["O", 0.9837, 0.0224, 0.2487], ["O", 0.9698, 0.9168, 0.4378], ["Al", 0.4114, 0.1913, 0.6236], ["O", 0.4889, 0.5993, 0.3173], ["O", 0.8996, 0.0852, 0.3851], ["Al", 0.3584, 0.655, 0.7298], ["H", 0.5903, 0.0148, 0.2135], ["H", 0.4132, 0.4134, 0.233], ["H", 0.6306, 0.2863, 0.2264], ["H", 0.9798, 0.1059, 0.2574], ["H", 0.7081, 0.0753, 0.8082], ["H", 0.7114, 0.6887, 0.8646], ["H", 0.0662, 0.534, 0.9096], ["H", 0.613, 0.7401, 0.8883]]}, "definitions": "The barrier for holes is the channel's valence edge less the insulator's, and that for electrons is the insulator's conduction edge less the channel's. By our own rule, the glass's valence edge passes over one filled level for every 20 anions, which in oxides usually puts it 0.2 to 0.7 eV under the highest, and with nitrogen can put it further. Its conduction edge passes over up to as many empty levels that are spread over fewer than ten atoms.", "run_times": ["r²SCAN and HSE06 on the channel in our DFT code, 2 runs (3 to 12 atoms): 8 to 30 s each on 16 vCPUs (AMD EPYC, Intel Xeon).", "melt, quench and vibrations of the glass with PET-MAD, 6 runs (120 atoms): 1,662 to 2,682 s each on 4 vCPUs (AMD EPYC).", "r²SCAN relaxation of the glass in our DFT code, 6 runs (120 atoms): 97 to 299 s each on 16 vCPUs (AMD EPYC, Intel Xeon).", "levels of the glass in our DFT code, once with HSE06 and twice with dielectric-dependent PBE0, 6 runs (120 atoms): 149 to 371 s each on 16 vCPUs (AMD EPYC, Intel Xeon).", "melt and quench of the film with PET-MAD, 16 runs (142 atoms): 1,902 to 4,614 s each on 4 vCPUs (AMD EPYC).", "relaxation of the sheet on the film with PET-MAD and D3, 16 runs (178 atoms): 431 to 839 s each on 4 vCPUs (AMD EPYC).", "r²SCAN+rVV10 relaxation of the stack in our DFT code, 16 runs (178 atoms): 46 to 203 s each on 16 vCPUs (AMD EPYC, Intel Xeon)."]}